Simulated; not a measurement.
{"film": "amorphous ZrO₂", "guest": "Zn", "charge": "+2", "method": "Plane-wave PAW DFT in our DFT code, at Γ, in fixed periodic cells with one added atom of the guest. Many starts were proposed by a learned potential, and r²SCAN found every structure here, with a cutoff of 330 eV, coarse grids and a held total spin. Energies are single points at those structures, with a free spin and the program's search for lower electronic states, in r²SCAN, r²SCAN+rVV10 and PBEsol at 570 eV, and in HSE06 and DD-PBE0 at 510 eV. (The cutoffs are smooth, and the program's warnings quote their upper ends, 10% higher.) Another method may prefer another site, spin or path than r²SCAN's. DD-PBE0 is PBE0 with 1/ε∞ of exact exchange, here 0.22. A full shell with a wide gap was tested for a magnetic state only in r²SCAN. There is no spin–orbit coupling, and no thermal or zero-point term. A cell's highest filled and lowest empty Kohn–Sham levels are given where they lie at the guest, shifted for its images, which can put them outside the gap.", "cells": "The film is modelled by 6 periodic cells, with no surface, which were chosen from 12 for a low energy and a wide gap. First the learned potential PET-MAD-S 1.6 quenched them from the melt at a median rate of about 70 K/ps, with springs to keep hot anions from pairing. r²SCAN, in an earlier build of our DFT code, then aged each by keeping whichever of over 100 local disturbances lowered it, and r²SCAN+rVV10 relaxed it to zero stress. This record uses 3 of them.", "check_against_measurements": "This film and charge haven't been checked. In the method's main check, which it missed, singly charged ions' barriers in SiO₂ and As₂Se₃ were about a quarter too low. Six looser comparisons were from 56% too low to 31% too high, and four disputed or doubtful measurements were missed by factors of 2 to 9.", "known_errors": "Cells' barriers scatter by a median 21% of their mean. A missed chain leaves a barrier too high, and a missed site too low. Searched twice as hard from another seed, 11 barriers under 2.8 eV moved by a mean of 7% (37% at worst). Higher ones are usually too high: 11 moved by a mean of 12% (39% at worst), mostly downwards. The RPA, at r²SCAN's structures, differed from 113 full shells' barriers by a mean of 4%, and VASP's r²SCAN from 14 barriers by 1%. In cells four times as large, 9 barriers at charge +1 moved by a mean of 1.4%, and 3 other saddles weren't found again. Real films have rarer and deeper traps, and other defects, than a few small cells do.", "film_alone": {"atoms_in_a_cell": {"O": 72, "Zr": 36}, "density_g_per_cm3": 5.51, "r²SCAN_permittivity_at_Γ_as_a_median_of_three_cells": {"static": 21.48, "optical": 4.61}, "gap_at_Γ_eV": {"r²SCAN": 4.1, "r²SCAN+rVV10": 4.09, "PBEsol": 3.59, "HSE06": 5.17, "DD-PBE0": 5.66}}, "definitions": "A cell's barrier is the highest top on the lowest chain of hops found that takes the guest from its lowest site to a site at least 10 Å away, and counts from the lowest site. The search, in r²SCAN, pulled the guest from the low sites in many directions, ran elastic bands between some of them, converged the saddles that mattered, and relaxed to both sides of each. The other methods were run only at the first site and r²SCAN's one or two highest tops, so they can miss their own highest. It's that atom's own barrier, with no field and no other defect. The charge is the whole cell's, and the barrier has no correction for its images. The film's strain energy is that of its atoms as they stand, with the guest taken away, over the untouched film. Its lasting change compares the last site with the first, each emptied and relaxed. Two of the film's atoms count as bonded up to 0.33 Å over their covalent radii's sum, unless both are Si, Ge, B or P and they share two or more N, O or C neighbours. A bond is listed as broken or made only if their distance also changes by over 0.5 Å, and a metal's contacts with metals, Si or Ge aren't listed.", "this_charge's_mean_energy_over_the_stablest_at_mid-gap_eV": {"r²SCAN": 0.0, "HSE06": 0.0}, "mean_barrier_eV": {"r²SCAN": 2.85, "r²SCAN+rVV10": 2.86, "PBEsol": 2.57, "HSE06": 2.85, "DD-PBE0": 2.85}, "methods_spread_percent_of_r²SCAN's": 10, "methods_agree_on_the_cells'_order": true, "rates": {"about": "log₁₀ of the rate a second of such a move, from each method's mean barrier, with an assumed prefactor of 10¹³ a second, no field, and the film and the charge unchanged. An error of 0.2 eV is 1.5 powers of ten at 400 °C.", "100 °C": {"r²SCAN": -25.5, "r²SCAN+rVV10": -25.6, "PBEsol": -21.7, "HSE06": -25.5, "DD-PBE0": -25.5, "r²SCAN's_slowest_and_fastest_cells": [-27.5, -24.4]}, "400 °C": {"r²SCAN": -8.3, "r²SCAN+rVV10": -8.4, "PBEsol": -6.2, "HSE06": -8.3, "DD-PBE0": -8.3, "r²SCAN's_slowest_and_fastest_cells": [-9.5, -7.7]}}, "by_cell": {"cell 1": {"search": "5 paths that a learned potential proposed, 240 pulls and 26 bands met 69 sites and 25 converged saddles, in 9,037 force calls, of which the last 4,894 gained little or nothing.", "barrier_eV": {"r²SCAN": 3.0, "r²SCAN+rVV10": 3.01, "PBEsol": 2.72, "HSE06": 2.95, "DD-PBE0": 2.96}, "r²SCAN": {"lowest_site": {"film's_bonds_changed": {"broken": {"Zr–O": 1}}, "neighbours_Å": "O 1.90, O 1.98, O 2.00, O 2.16, O 2.38", "guest's_Bader_charge_e": 1.33, "cell's_moment_μB": 0, "film's_strain_energy_eV": 1.94, "atoms_within_3.6_Å_of_the_guest_xyz": "O -0.39 1.80 -0.49; O -1.34 -1.46 0.07; O 1.40 -1.09 0.92; O -0.12 -0.18 -2.15; O -1.38 0.73 1.79; O 2.28 1.28 1.42; Zr 0.19 -3.05 0.39; Zr 3.13 -0.16 0.10; O 2.49 1.57 -1.18; Zr -2.16 0.55 -2.27; O 0.87 -2.68 -1.57; Zr -2.25 -1.16 2.02; Zr -1.75 2.66 0.81; O -3.01 1.36 -0.49; O 2.84 -0.88 -1.77; Zr 1.03 3.20 -1.05; Zr 1.83 0.60 -2.97"}, "highest_top": {"distance_from_the_lowest_site_Å": 6.5, "film's_bonds_changed_since_then": {"broken": {"Zr–O": 5}, "made": {"Zr–O": 7}}, "neighbours_Å": "O 1.85, O 1.92, O 1.98, O 2.03, O 2.10", "guest's_Bader_charge_e": 1.34, "cell's_moment_μB": 0, "highest_filled_level": {"over_the_film's_valence_edge_eV": -0.03, "share_on_the_guest": 0.11}, "film's_strain_energy_eV": 4.62, "atoms_within_3.6_Å_of_the_guest_xyz": "O -1.83 0.23 0.16; O 0.24 -1.86 0.42; O 1.76 -0.08 -0.92; O 0.66 1.32 1.39; O -0.24 1.73 -1.18; Zr -1.59 2.14 0.88; Zr 2.67 0.92 0.68; Zr 0.96 0.17 -2.76; Zr 1.75 -2.56 -0.68; Zr -2.96 -1.00 1.20; O 1.00 -1.91 -2.60; O -1.76 -1.63 -2.56"}, "hops": [{"top_eV": 2.62, "neighbours_at_the_top_Å": "O 1.92, O 1.94, O 2.02, O 2.13", "next_site_eV": 2.14, "neighbours_there_Å": "O 1.88, O 1.90, O 1.90, O 1.93", "guest_moves_Å": 4.7, "film's_largest_move_Å": 1.1, "lesser_sites_passed": 2}, {"top_eV": 2.7, "neighbours_at_the_top_Å": "O 1.88, O 1.91, O 1.92, O 2.08, O 2.47", "next_site_eV": 2.18, "neighbours_there_Å": "O 1.87, O 2.10, O 2.12, O 2.12, O 2.24, O 2.44", "guest_moves_Å": 1.6, "film's_largest_move_Å": 1.4}, {"top_eV": 3.0, "neighbours_at_the_top_Å": "O 1.85, O 1.92, O 1.98, O 2.03, O 2.10", "next_site_eV": 1.21, "neighbours_there_Å": "O 1.89, O 1.92, O 2.08, O 2.11, O 2.12", "guest_moves_Å": 3.0, "film's_largest_move_Å": 2.3}, {"top_eV": 2.33, "neighbours_at_the_top_Å": "O 1.94, O 2.06, O 2.17, O 2.38, O 2.42, Zr 2.88", "next_site_eV": 1.64, "neighbours_there_Å": "O 1.92, O 2.02, O 2.03, O 2.10, O 2.13", "guest_moves_Å": 4.5, "film's_largest_move_Å": 0.7, "lesser_sites_passed": 1}], "film's_bonds_changed_at_the_end": {"broken": {"Zr–O": 1}, "made": {"Zr–O": 2}}, "lasting_change_in_the_film_eV": 0.0}}, "cell 2": {"search": "158 pulls and 10 bands met 47 sites and 15 converged saddles, in 5,325 force calls, of which the last 3,741 gained little or nothing.", "barrier_eV": {"r²SCAN": 2.79, "r²SCAN+rVV10": 2.79, "PBEsol": 2.49, "HSE06": 2.81, "DD-PBE0": 2.8}, "r²SCAN": {"lowest_site": {"film's_bonds_changed": "none", "neighbours_Å": "O 2.00, O 2.02, O 2.03, O 2.14", "guest's_Bader_charge_e": 1.35, "cell's_moment_μB": 0, "film's_strain_energy_eV": 2.09, "atoms_within_3.6_Å_of_the_guest_xyz": "O -1.40 -1.11 -0.89; O -0.89 1.73 0.53; O 0.45 -0.61 1.88; O 2.10 -0.35 -0.24; O 1.14 2.02 -1.44; O 0.69 -0.53 -2.61; Zr 2.48 -0.30 1.83; Zr -1.40 -0.73 -2.90; O 2.49 1.87 1.25; Zr -0.19 3.35 -0.66; Zr -2.47 1.54 1.82; Zr -0.09 -2.53 2.39; Zr 2.41 -1.57 -1.96; O 0.94 -2.99 -1.55; O -3.36 -0.17 0.99"}, "highest_top": {"distance_from_the_lowest_site_Å": 10.7, "film's_bonds_changed_since_then": {"broken": {"Zr–O": 1}, "made": {"Zr–O": 1}}, "neighbours_Å": "O 1.84, O 2.02, O 2.19, O 2.19, O 2.32, Zr 2.66", "guest's_Bader_charge_e": 1.26, "cell's_moment_μB": 0, "film's_strain_energy_eV": 2.64, "atoms_within_3.6_Å_of_the_guest_xyz": "O -0.87 1.09 1.21; O 1.63 -1.15 -0.33; O -0.14 -1.81 1.22; O 0.63 1.71 -1.22; O -0.32 -1.06 -2.04; Zr 1.66 0.06 -2.08; Zr 0.04 -2.80 -0.77; Zr -1.58 -0.80 2.30; O -2.95 -0.69 0.85; Zr -0.81 3.14 -0.64; O 3.21 1.11 -0.57; O -2.03 -2.80 -0.90; Zr 1.94 -2.39 1.85"}, "hops": [{"top_eV": 2.6, "neighbours_at_the_top_Å": "O 1.86, O 1.88, O 1.98, O 2.26", "next_site_eV": 2.1, "neighbours_there_Å": "O 1.88, O 1.90, O 2.00, O 2.04", "guest_moves_Å": 6.5, "film's_largest_move_Å": 0.5, "lesser_sites_passed": 2}, {"top_eV": 2.74, "neighbours_at_the_top_Å": "O 1.85, O 1.87, O 1.97", "next_site_eV": 2.09, "neighbours_there_Å": "O 1.90, O 1.98, O 2.05, O 2.11, O 2.28", "guest_moves_Å": 3.5, "film's_largest_move_Å": 0.9, "lesser_sites_passed": 2}, {"top_eV": 2.79, "neighbours_at_the_top_Å": "O 1.84, O 2.02, O 2.19, O 2.19, O 2.32, Zr 2.66", "next_site_eV": 1.51, "neighbours_there_Å": "O 1.88, O 2.00, O 2.02, O 2.03", "guest_moves_Å": 4.5, "film's_largest_move_Å": 0.8, "lesser_sites_passed": 1}], "film's_bonds_changed_at_the_end": "none", "lasting_change_in_the_film_eV": 0.0}}, "cell 3": {"search": "22 paths that a learned potential proposed, 568 pulls and 31 bands met 173 sites and 89 converged saddles, in 21,703 force calls, of which the last 4,005 gained little or nothing. It had gone on from a lower site that was found after it first ended.", "barrier_eV": {"r²SCAN": 2.77, "r²SCAN+rVV10": 2.77, "PBEsol": 2.5, "HSE06": 2.79, "DD-PBE0": 2.79}, "r²SCAN": {"lowest_site": {"film's_bonds_changed": {"broken": {"Zr–O": 11}, "made": {"Zr–O": 11}}, "neighbours_Å": "O 1.90, O 1.93, O 1.97, O 2.22", "guest's_Bader_charge_e": 1.34, "cell's_moment_μB": 0, "film's_strain_energy_eV": 1.88, "atoms_within_3.6_Å_of_the_guest_xyz": "O 0.97 -1.53 -0.59; O 0.31 -0.37 1.87; O -0.25 1.89 -0.48; O -0.90 -0.36 -1.99; O -2.30 0.54 1.57; Zr -2.09 1.39 -1.57; O 1.69 0.86 -2.32; O 2.48 1.48 0.85; Zr 1.80 2.41 -0.90; O -1.65 -2.37 1.35; Zr -0.09 -2.39 -2.13; Zr -0.83 0.89 3.19; Zr 2.35 0.23 2.52; O -0.77 2.77 2.15"}, "highest_top": {"distance_from_the_lowest_site_Å": 5.9, "film's_bonds_changed_since_then": {"broken": {"Zr–O": 2}, "made": {"Zr–O": 2}}, "neighbours_Å": "O 1.94, O 1.97, O 2.06, O 2.06, O 2.12", "guest's_Bader_charge_e": 1.28, "cell's_moment_μB": 0, "film's_strain_energy_eV": 3.26, "atoms_within_3.6_Å_of_the_guest_xyz": "O 1.60 -0.45 -1.01; O 0.76 0.87 1.59; O -1.76 -0.51 -0.95; O -0.31 1.87 -0.81; O -0.05 -2.06 0.48; O -1.19 -0.77 2.30; Zr -2.37 1.46 -0.48; Zr -2.23 -1.67 0.77; Zr 2.70 -0.46 0.98; Zr 0.94 -2.45 -1.33; Zr 0.47 2.90 0.85; O -1.73 2.57 1.24; Zr -0.48 0.77 3.45; O 3.18 1.50 0.62; O -3.45 0.21 0.93"}, "hops": [{"top_eV": 1.2, "neighbours_at_the_top_Å": "O 1.82, O 1.91, O 1.99", "next_site_eV": 0.84, "neighbours_there_Å": "O 1.94, O 1.99, O 2.00, O 2.15, O 2.40", "guest_moves_Å": 2.8, "film's_largest_move_Å": 0.4}, {"top_eV": 2.48, "neighbours_at_the_top_Å": "O 1.86, O 1.91, O 2.06, O 2.41", "next_site_eV": 1.93, "neighbours_there_Å": "O 1.93, O 1.93, O 1.97, O 2.00", "guest_moves_Å": 3.0, "film's_largest_move_Å": 1.4, "lesser_sites_passed": 1}, {"top_eV": 2.77, "neighbours_at_the_top_Å": "O 1.94, O 1.97, O 2.06, O 2.06, O 2.12", "next_site_eV": 1.76, "neighbours_there_Å": "O 1.94, O 1.98, O 2.04, O 2.09, O 2.10", "guest_moves_Å": 4.1, "film's_largest_move_Å": 1.4, "lesser_sites_passed": 2}, {"top_eV": 2.33, "neighbours_at_the_top_Å": "O 1.87, O 1.92, O 1.96, O 2.29, O 2.48", "next_site_eV": 0.86, "neighbours_there_Å": "O 1.96, O 2.02, O 2.02, O 2.04", "guest_moves_Å": 4.5, "film's_largest_move_Å": 0.8, "lesser_sites_passed": 2}, {"top_eV": 1.08, "neighbours_at_the_top_Å": "O 1.95, O 1.95, O 1.98, O 2.13", "next_site_eV": 0.75, "neighbours_there_Å": "O 1.95, O 2.00, O 2.02, O 2.10", "guest_moves_Å": 0.1, "film's_largest_move_Å": 0.7, "lesser_sites_passed": 2}, {"top_eV": 2.39, "neighbours_at_the_top_Å": "O 1.80, O 1.90, O 1.91, O 2.40", "next_site_eV": 1.47, "neighbours_there_Å": "O 1.93, O 1.93, O 2.07, O 2.12, O 2.46", "guest_moves_Å": 4.2, "film's_largest_move_Å": 0.8}], "film's_bonds_changed_at_the_end": {"broken": {"Zr–O": 2}, "made": {"Zr–O": 2}}, "lasting_change_in_the_film_eV": 0.0}}}, "doubts": ["Some of these results are doubtful; see the notes after them."], "notes_on_the_results": {"doubts": ["In cell 3 the guest leaves the film damaged, so a lower way probably exists, which may be a collective one.", "In the single step over the highest top in cell 3, one of the film's atoms moves 1.4 Å, and the guest only 0.4 Å. That may be what frees the guest, or a lower chain may avoid it."]}, "run_times": ["further relaxations at one charge, in r²SCAN at the searches' cutoff, in our DFT code, 3 runs (109 atoms): 1,133 to 2,461 s each on 8 vCPUs (AMD EPYC, AMD EPYC 9755, Intel Xeon).", "a stretch of the search for hops, in r²SCAN at the searches' cutoff, in our DFT code, 8 runs (109 atoms): 17 to 7,940 s each on 16 vCPUs (AMD EPYC, Intel Xeon).", "searches for saddles and their ends with a learned potential, and not DFT, 6 runs (109 atoms): 237 to 512 s each on one shared H100.", "saddles from proposed paths, in r²SCAN at the searches' cutoff, in our DFT code, 2 runs (109 atoms): 853 to 1,275 s each on 8 vCPUs (AMD EPYC).", "bands that could complete a lower chain, in r²SCAN at the searches' cutoff, in our DFT code, 5 runs (109 atoms): 16 to 47 s each on one H100.", "single points in r²SCAN, with the search for lower states, in our DFT code, 10 runs (108 to 109 atoms): 116 to 762 s each on 8 vCPUs (AMD EPYC, AMD EPYC 9755, Intel Xeon).", "single points in r²SCAN, then r²SCAN+rVV10, then PBEsol, with the search for lower states, in our DFT code, 7 runs (109 atoms): 98 to 261 s each on 8 vCPUs (AMD EPYC, AMD EPYC 9755, Intel Xeon).", "single points in HSE06, then DD-PBE0, with the search for lower states, in our DFT code, 7 runs (109 atoms): 15 to 24 s each on one H100.", "relaxations of the film with the guest taken out, in r²SCAN at the searches' cutoff, in our DFT code, 4 runs (108 atoms): 130 to 1,325 s each on 4 vCPUs (AMD EPYC, AMD EPYC 9755, Intel Xeon).", "a stretch of the search for hops, in r²SCAN at the searches' cutoff, in our DFT code, 3 runs (109 atoms): 294 to 515 s each on one H100.", "saddles from proposed paths, in r²SCAN at the searches' cutoff, in our DFT code (109 atoms): 204 s on one H100."]}